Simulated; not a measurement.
{"formula": "KTlRuBr6", "space_group": "P-31c", "property": "Mössbauer parameters", "of": {"nucleus": "99Ru"}, "method": {"name": "r²SCAN+rVV10", "program": "dft", "known_error": "In our tests its isomer shifts missed 11 measured ones by 0.06 mm/s on average, of a range of 1.9."}, "notes": ["The parameters are for atoms at rest. Velocities are for the γ ray of 89.4 keV. The coupling is eQVzz, for the excited level's tabulated quadrupole moment Q of +231 mb (Stone, IAEA, INDC(NDS)-0833, 2021).", "The isomer shift is against Ru metal, from the density at the nucleus by a straight line that is fitted to the measured shifts of 11 sites. Four of those are complex ions, which we calculated in salts of our own choice. We haven't compared this nucleus's calculated couplings with measured ones.", "Spin–orbit coupling is left out, which can move the gradients at and beside Tl. In our tests it moved some heavy elements' by next to nothing, and Bi's in Bi₂Se₃ by over half."], "caution": "The crystal's structure or ground state is in some doubt; see the notes after the results.", "structure": {"cell": {"a": 7.067, "c": 13.321}, "sites": [["K", "2b", 0, 0, 0], ["Tl", "2c", "1/3", "2/3", 0.25], ["Ru", "2d", "2/3", "1/3", 0.25], ["Br", "12i", 0.0403, 0.3834, 0.6413]], "relaxed_in": "r²SCAN+rVV10", "starting_structure": "a calculated one from the Alexandria database"}, "values": {"sites": {"Ru": {"isomer_shift_mm_per_s": -0.75, "quadrupole_coupling_mm_per_s": 0.02, "Vzz_1e21_V_per_m2": 0.29, "asymmetry": 0, "Vzz_axis": "along c"}}}, "ground_state": {"method": "r²SCAN+rVV10", "program": "dft", "energy_above_hull_meV_per_atom": 71, "magnetic_order": "none"}, "notes_on_the_results": {"notes": ["By Löwdin's projections, Ru's d orbitals hold 7.08 electrons, and dxy + dx²−y² − (dxz + dyz)/2 − dz² is 0.00, with z along the axis of Vzz. These counts move charge from anions to cations, so they compare only between sites with like neighbours, and to about 0.03 electron. A positive imbalance makes Vzz more positive, but uneven p orbitals, which aren't counted, often outweigh it.", "The remaining notes are on the crystal's structure and ground state.", "At its size, the gap in r²SCAN+rVV10 is typically 20 to 40% too narrow, by our tests, and can be under half the real one."]}, "run_times": {"this_property": ["r²SCAN+rVV10 single point with electric field gradients (18 atoms, 75 k-points): 11 s on 16 vCPUs (Intel Xeon).", "r²SCAN+rVV10 single point (18 atoms, 75 k-points): 18 s on 16 vCPUs (Intel Xeon).", "Together these used 7.7 vCPU-minutes."]}}